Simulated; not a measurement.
{"formula": "Pb5Zr4TiO15", "space_group": "Cm", "property": "surface energy and band edges", "of": {"face": "(1 1 -2)", "terminations": ["half a plane of O, with Pb at 0.10 Å, Zr at 0.24 Å, O at 0.47 Å, O at 0.74 Å and O at 0.83 Å beneath it as cut", "half a plane of O, with O at 0.23 Å beneath it as cut"]}, "method": {"name": "r²SCAN on a slab", "program": "dft"}, "notes": ["The cut leaves half of one plane on each side, and a face that ends in a whole plane can have very different values.", "The slab's two sides differ, so its energy and stress are their means, and any pair of numbers is in the order of the terminations.", "The slab is bare and stoichiometric. A learned potential (PET-OMat) chose its cut.", "The values leave out spin–orbit coupling.", "The remaining notes are on the crystal's structure and ground state.", "In a wide-gap oxide of Ti, V, Nb, Ta, Mo or W, the gap in r²SCAN is typically 0 to 15% below the measured edge of absorption, by our tests.", "With spin–orbit coupling a gap in r²SCAN is usually too narrow, so it needn't be nearer the real one than the gap without."], "caution": "Some of these results are doubtful; see the notes after them.", "values": {"mean_surface_energy_J_per_m2": null, "ionisation_energy_eV": null, "electron_affinity_eV": null}, "structure": {"cell": {"a": 5.959, "b": 5.865, "c": 20.567, "beta": 90.74}, "sites": [["Pb", "2a", 0, 0, 0], ["Pb", "2a", 0.0004, 0, 0.204], ["Pb", "2a", -0.0019, 0, 0.7963], ["Pb", "2a", -0.0017, 0, 0.408], ["Pb", "2a", 0.9945, 0, 0.5936], ["Zr", "2a", 0.4425, 0, 0.704], ["Zr", "2a", 0.4457, 0, 0.315], ["Zr", "2a", 0.4443, 0, 0.9077], ["Zr", "2a", 0.4455, 0, 0.1115], ["Ti", "2a", 0.468, 0, 0.5099], ["O", "2a", 0.3956, 0, 0.6049], ["O", "2a", 0.4003, 0, 0.0126], ["O", "2a", 0.4, 0, 0.421], ["O", "2a", 0.3993, 0, 0.8088], ["O", "2a", 0.402, 0, 0.2165], ["O", "4b", 0.1554, 0.2525, 0.5147], ["O", "4b", 0.1613, 0.2368, 0.7122], ["O", "4b", 0.1637, 0.2364, 0.1196], ["O", "4b", 0.1655, 0.2375, 0.3231], ["O", "4b", 0.1624, 0.2363, 0.9157]], "relaxed_in": "r²SCAN", "starting_structure": "a calculated one from the Materials Project", "slab": {"atoms": 125, "thickness_A": 19.4, "surface_cell": {"a": 4.18, "b": 22.13, "gamma": 89.9}}}, "ground_state": {"method": "r²SCAN", "program": "dft", "energy_above_hull_meV_per_atom": 34, "magnetic_order": "none"}, "notes_on_the_results": {"notes": ["As cut, the slab has an electric field inside, from a polar cut or from charge that passes between its sides, and it wasn't relaxed. Another termination of this face needn't have one. Such a field tilts a slab's levels, and makes its energy depend on its thickness. So its figures are unreliable, and none is given as a value.", "The cut breaks 6.5 Zr–O (2.03 to 2.20 Å), 4.3 Pb–O (2.40 to 2.45 Å) and 1.1 Ti–O (1.83 Å) bonds per nm², besides 10.8 Pb–O (2.96 to 3.06 Å) contacts, for the two new faces together."], "on_the_method": {"known_error": "None applies, since it gives no value."}}, "run_times": {"this_property": ["The learned potential PET-OMat, first guess at the structure, which DFT may not use (25 atoms): 12 s on 4 vCPUs (Intel Xeon).", "The learned potential PET-OMat, screening and relaxations of candidate slabs, 6 runs (at most 128 atoms): from 95 s (1 face) to 7.2 min (14 faces) on 16 vCPUs, summing to 18 min.", "r²SCAN single point, 29 runs: from 18 s (50 atoms, 32 k-points) to 11 min (125 atoms, 39 k-points, cell with vacuum) on 16 vCPUs (AMD EPYC), summing to 2.0 h.", "r²SCAN single point, 3 runs (25 atoms): from 27 s (50 k-points) to 37 s (35 k-points) on 4 vCPUs (AMD EPYC), summing to 1.7 min.", "r²SCAN single point, 3 runs (25 atoms, 30 k-points): 18 to 27 s each on 4 vCPUs, summing to 66 s.", "r²SCAN single point with band energies (25 atoms, 25 k-points, bands at 1 k-point): 18 s on 4 vCPUs (AMD EPYC).", "HSE06 single point with band energies (25 atoms, 25 k-points, bands at 4 k-points): 48 s on 16 vCPUs (AMD EPYC).", "Together these used 37 vCPU-hours.", "These runs were for 12 cuts of its faces together."]}}